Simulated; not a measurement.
{"material": "A free film of polar orthorhombic (Pca2₁) ZrO2 with (001) faces, 6 layers of cations thick, in a 1×2 cell, at its crystal's own lattice, with 2 × (OH⁻ added on the polarisation's positive face and H⁺ added on its negative one) in the cell, doped with 1 × (1 Ca for Zr and 1 O vacancy) in the cell", "series": ["A free film of polar orthorhombic (Pca2₁) ZrO2 with (001) faces, 6 layers of cations thick, in a 1×2 cell, at its crystal's own lattice, with 2 × (OH⁻ added on the polarisation's positive face and H⁺ added on its negative one) in the cell, doped with 1 × (a dopant's neutral group) in the cell. What changes is the dopant.", "A free film of a compound in the phase polar orthorhombic (Pca2₁) with (001) faces, 6 layers of cations thick, in a 1×2 cell, at its crystal's own lattice, with 2 × (OH⁻ added on the polarisation's positive face and H⁺ added on its negative one) in the cell, doped with 1 × (1 Ca for the host's cation and 1 O vacancy) in the cell. What changes is the compound.", "A free film of ZrO2, 6 layers of cations thick, with 4 in each, at its crystal's own lattice, doped with 1 × (1 Ca for Zr and 1 O vacancy) in the cell. What changes is the phase and its face."], "method": "Plane-wave PAW DFT in VASP 6.6.1, with static nuclei and a 600 eV cutoff, on a neutral periodic film of Zr23CaO49H4 with 14 Å of vacuum and a dipole correction. It was cut from the crystal's r²SCAN+rVV10 structure (indexed on a cell of 5.273, 5.062 and 5.085 Å at 90.0°, 90.0° and 90.0°), with a face of 5.062 × 10.546 Å at 90.0°. Energies are on a 2×1 k-mesh that is shifted off Γ. Levels are on a 2×1 one with Γ, which can miss a band's edge, and so are HSE06's energies, as differences from r²SCAN+rVV10's. One-shot HSE06 is HSE06's energy and levels on r²SCAN+rVV10's orbitals, without self-consistency. There is no vibrational energy, substrate or electrode. The cell has 24 cation sites, 4 in each layer, so the dopants aren't dilute. At each depth the learned potential PET-MAD, with an electrostatic term of ours, searched their sites and surroundings, from the undoped film's r²SCAN+rVV10 structure. The dopants stay in the named layers of cations, or for an anion beside them, and anything that only balances their charge may lie about a layer further. The middle is only 2 layers under a face's, so it isn't the bulk. It is both central layers, which dopants may share, so the sign of the vacuum's step there can depend on which the search took. The faces' water and hydroxyls start as in the undoped film. Their protons may move, and their O may be replaced or taken, but they weren't otherwise searched again. A vacancy is the undoped film's site that ends empty, so one at an adsorbed water's or hydroxyl's place means that this has filled the vacancy in the lattice. r²SCAN+rVV10 relaxed the lowest few, with every atom free and steps from PET-MAD, and the other functionals' values are single points on the lowest that keeps the phase, or failing that the lowest. For the solution energy the undoped film takes up 1 cation of rock-salt CaO and gives off 1 cation of monoclinic ZrO2. By our own mark, a doped film keeps its phase if the bonds of the half of its cations that lie furthest from the dopants are, as vectors, within 0.16 Å of the undoped film's on average.", "known_errors": ["r²SCAN+rVV10's segregation energies, against 4 estimated from annealed surfaces (Y in ZrO2 and Al2O3, Ca in MgO and Mg in Al2O3): 143% off on average (our mark is 50%), and 3 are too large in size; 4 of 4 have the right sign. This missed our marks. Their trends across dopants, and the solution energies, are unchecked.", "The crystals' ionisation energies in HSE06, one-shot or self-consistent, against 9 from photoemission on oxides and GaN: 7% off on average (our mark is 10%), and 3 are too large in size; the changes between them are 71% off (mark 50%), and 24 of 27 go the right way. This missed our marks.", "A search with twice the effort, from another seed, found a lower form, by over 0.05 eV a cell, in 3 of 35 of the dopants' depths that keep their phase. The largest gain was 1.05 eV a cell, or 70% of their mean solution energy.", "With hydrogen on the faces, the levels depend on which of several nearly tied arrangements is lowest. In 33 of our first 94 watered films with several forms, those within 0.1 eV of each other differed by over 0.5 eV in the vacuum's step, and by up to 1.9 eV, or 30% of an ionisation energy.", "In PBEsol, Quantum ESPRESSO's energies for each area differ from VASP's by 1.1% on average, in 82 of our bare films.", "On average over the 319 of our bare ZrO2 films that had both, one-shot HSE06 differs from self-consistent HSE06 by 0.2% in the energy for each area, +0.05 eV (+0.6%) in the ionisation energy and +0.12 eV (+2.4%) in the gap.", "A dopant's own empty level may be further off. One-shot gaps are wider than self-consistent ones by 10% in TiO2, 32% in CeO2, and within 5% of them in our other compounds that had both.", "A doped film often has several nearly tied forms, and which is lowest can change the vacuum's step by 1 eV, or as much as its whole size."], "doubts": ["Some of these results are doubtful; see the notes after them."], "thickness_at_the_crystal's_density_nm": 1.53, "the_polarisation's_positive_face": "bottom", "segregation_energy_eV_per_Ca": {"about": "The film's energy with the dopants there, over that with them in its middle.", "in the top layer": {"r²SCAN+rVV10": -0.832, "r²SCAN": -0.701, "PBEsol": -0.707, "LDA": -0.872, "one-shot HSE06": -0.668, "methods_agree_on_the_sign": "yes"}, "in the bottom layer": {"r²SCAN+rVV10": -0.482, "r²SCAN": -0.4, "PBEsol": -0.379, "LDA": -0.427, "one-shot HSE06": -0.345, "methods_agree_on_the_sign": "yes"}}, "about_the_edges": "Against the vacuum beside each face. The film's own edges are its last filled and first empty levels, wherever in the film they lie.", "the_undoped_film's_own_edges_eV": {"r²SCAN+rVV10": {"top": {"ionisation_energy": 5.89, "electron_affinity": 1.75}, "bottom": {"ionisation_energy": 6.8, "electron_affinity": 2.66}, "gap": 4.14}, "one-shot HSE06": {"top": {"ionisation_energy": 6.64, "electron_affinity": 1.3}, "bottom": {"ionisation_energy": 7.55, "electron_affinity": 2.22}, "gap": 5.34}}, "about_the_sites": "Coordinations are Hoppe's effective ones, with their weighted bond lengths, and charges are Bader's. A vacancy's place is the undoped film's O site that is left over when the others are paired with the doped film's anions. Those often move so that two or more sites share the vacancy, and another of them, a few Å away, could then as well have been given.", "with_the_dopants": {"in the top layer": {"search": "PET-MAD relaxed 964 starts, of which 0 left the phase, and r²SCAN+rVV10 relaxed 3. Of PET-MAD's starts, 9 came from the forms that like dopants or hosts take. The others ended +0.04 and +0.12 eV from this one.", "r²SCAN+rVV10_change_in_the_bonds_far_from_them_A": 0.01, "that_change_in_each_layer_from_the_top_A": [0.5, 0.3, 0.07, 0.02, 0.01, 0.0], "solution_energy_eV_per_Ca": {"r²SCAN+rVV10": -0.806, "r²SCAN": -0.823, "PBEsol": -0.88, "LDA": -0.908, "one-shot HSE06": -0.927, "methods_agree_on_the_sign": "yes"}, "change_from_the_undoped_film_in_the_top's_vacuum_over_the_bottom's_eV": {"r²SCAN+rVV10": 0.9, "r²SCAN": 0.9, "PBEsol": 0.86, "LDA": 0.89}, "the_film's_own_edges_eV": {"r²SCAN+rVV10": {"top": {"ionisation_energy": 6.54, "electron_affinity": 2.64}, "bottom": {"ionisation_energy": 6.56, "electron_affinity": 2.66}, "gap": 3.9}, "one-shot HSE06": {"top": {"ionisation_energy": 7.31, "electron_affinity": 2.2}, "bottom": {"ionisation_energy": 7.32, "electron_affinity": 2.22}, "gap": 5.11}}, "r²SCAN+rVV10_sites": [{"what": "Ca", "depth_under_the_top_layer_A": -0.25, "coordination": 4.8, "bond_A": 2.355, "bader_charge_e": 1.62}, {"what": "O vacancy", "depth_under_the_top_layer_A": 1.3, "distances_to_those_before_A": [2.37]}]}, "in the middle": {"search": "PET-MAD relaxed 709 starts, of which 144 left the phase, and r²SCAN+rVV10 relaxed 5. Of PET-MAD's starts, 19 came from the forms that like dopants or hosts take. The others ended +0.03, +0.03, +0.08 and +0.09 eV from this one.", "r²SCAN+rVV10_change_in_the_bonds_far_from_them_A": 0.13, "that_change_in_each_layer_from_the_top_A": [0.47, 0.49, 0.34, 0.17, 0.04, 0.02], "solution_energy_eV_per_Ca": {"r²SCAN+rVV10": 0.026, "r²SCAN": -0.122, "PBEsol": -0.173, "LDA": -0.036, "one-shot HSE06": -0.259, "methods_agree_on_the_sign": "too close to tell"}, "change_from_the_undoped_film_in_the_top's_vacuum_over_the_bottom's_eV": {"r²SCAN+rVV10": 1.27, "r²SCAN": 1.27, "PBEsol": 1.21, "LDA": 1.23}, "the_film's_own_edges_eV": {"r²SCAN+rVV10": {"top": {"ionisation_energy": 6.94, "electron_affinity": 2.97}, "bottom": {"ionisation_energy": 6.58, "electron_affinity": 2.61}, "gap": 3.97}, "one-shot HSE06": {"top": {"ionisation_energy": 7.69, "electron_affinity": 2.53}, "bottom": {"ionisation_energy": 7.33, "electron_affinity": 2.16}, "gap": 5.17}}, "r²SCAN+rVV10_sites": [{"what": "Ca", "depth_under_the_top_layer_A": 5.1, "coordination": 6.0, "bond_A": 2.303, "bader_charge_e": 1.58}, {"what": "O vacancy", "depth_under_the_top_layer_A": 3.45, "distances_to_those_before_A": [3.17]}]}, "in the bottom layer": {"search": "PET-MAD relaxed 1029 starts, of which 1 left the phase, and r²SCAN+rVV10 relaxed 7. Of PET-MAD's starts, 11 came from the forms that like dopants or hosts take. The others ended -0.37 (out of the phase), +0.02, +0.09, +0.12, +0.13 and +0.13 eV from this one.", "r²SCAN+rVV10_change_in_the_bonds_far_from_them_A": 0.02, "that_change_in_each_layer_from_the_top_A": [0.01, 0.02, 0.03, 0.08, 0.25, 0.92], "solution_energy_eV_per_Ca": {"r²SCAN+rVV10": -0.455, "r²SCAN": -0.522, "PBEsol": -0.552, "LDA": -0.463, "one-shot HSE06": -0.604, "methods_agree_on_the_sign": "yes"}, "change_from_the_undoped_film_in_the_top's_vacuum_over_the_bottom's_eV": {"r²SCAN+rVV10": -0.84, "r²SCAN": -0.85, "PBEsol": -0.78, "LDA": -0.79}, "the_film's_own_edges_eV": {"r²SCAN+rVV10": {"top": {"ionisation_energy": 5.47, "electron_affinity": 1.72}, "bottom": {"ionisation_energy": 7.23, "electron_affinity": 3.48}, "gap": 3.75}, "one-shot HSE06": {"top": {"ionisation_energy": 6.23, "electron_affinity": 1.3}, "bottom": {"ionisation_energy": 7.99, "electron_affinity": 3.05}, "gap": 4.93}}, "r²SCAN+rVV10_sites": [{"what": "Ca", "depth_under_the_top_layer_A": 12.96, "coordination": 5.0, "bond_A": 2.386, "bader_charge_e": 1.64}, {"what": "O vacancy", "depth_under_the_top_layer_A": 13.97, "distances_to_those_before_A": [2.18]}]}}, "r²SCAN+rVV10_structure_with_the_dopants_in_the_top_layer": {"cell_A": [[5.062, 0.0, 0.0], [0.0, 10.546, 0.0], [0.0, 0.0, 30.6]], "fractional_positions": {"H": "0.4952 0.3913 0.7707; 0.2455 0.0513 0.7409; 0.6834 0.4559 0.2428; 0.3027 0.1849 0.2293", "O": "0.3511 0.1299 0.7448; 0.5299 0.3784 0.7402; 0.5022 0.6505 0.7365; 0.1100 0.9124 0.7189; 0.0585 0.4334 0.6807; 0.9243 0.1809 0.6780; 0.9252 0.6796 0.6753; 0.5160 0.8625 0.6585; 0.5344 0.3672 0.6578; 0.4385 0.1200 0.6566; 0.4583 0.6111 0.6539; 0.0783 0.8168 0.5969; 0.9373 0.0614 0.5950; 0.0737 0.3111 0.5949; 0.9242 0.5650 0.5931; 0.5381 0.3821 0.5751; 0.4733 0.1303 0.5741; 0.5496 0.8816 0.5737; 0.4591 0.6324 0.5733; 0.0806 0.4361 0.5129; 0.0857 0.9350 0.5120; 0.9302 0.1848 0.5118; 0.9308 0.6851 0.5111; 0.5447 0.3663 0.4921; 0.4636 0.1162 0.4917; 0.5493 0.8668 0.4905; 0.4650 0.6182 0.4905; 0.0813 0.3125 0.4324; 0.9246 0.0606 0.4303; 0.0946 0.8091 0.4299; 0.9203 0.5605 0.4296; 0.5377 0.3819 0.4098; 0.4579 0.1288 0.4093; 0.4634 0.6314 0.4064; 0.5565 0.8803 0.4058; 0.8960 0.1993 0.3543; 0.0884 0.9367 0.3517; 0.0766 0.4424 0.3502; 0.9324 0.6882 0.3502; 0.4309 0.1259 0.3277; 0.5298 0.3679 0.3275; 0.5473 0.8747 0.3199; 0.4676 0.6205 0.3194; 0.8683 0.0569 0.2839; 0.0538 0.3071 0.2722; 0.1161 0.8215 0.2677; 0.9225 0.5716 0.2649; 0.5337 0.3968 0.2440; 0.4239 0.1239 0.2420", "Ca": "0.7118 0.0134 0.7084", "Zr": "0.2667 0.7538 0.6988; 0.6953 0.5196 0.6978; 0.2668 0.2595 0.6964; 0.7391 0.2288 0.6187; 0.7317 0.7334 0.6157; 0.2569 0.4807 0.6153; 0.2915 0.9869 0.6134; 0.2738 0.2652 0.5331; 0.7305 0.5145 0.5329; 0.2727 0.7643 0.5322; 0.7437 0.0155 0.5320; 0.2643 0.4847 0.4513; 0.7339 0.2305 0.4502; 0.7449 0.7340 0.4492; 0.2728 0.9819 0.4491; 0.2574 0.2656 0.3703; 0.7174 0.5113 0.3676; 0.2965 0.7692 0.3656; 0.7346 0.0229 0.3646; 0.8028 0.7353 0.2915; 0.2303 0.9956 0.2874; 0.2314 0.4692 0.2866; 0.6997 0.2339 0.2848"}}, "notes_on_the_results": {"doubts": ["With the host's own atoms put back, the film with the dopants in the top layer relaxes in PET-MAD to 0.30 eV over the undoped film, so its values probably include a lasting rearrangement of the host or its protons.", "The film with the dopants in the bottom layer is only metastable. Another, in which the bonds far from them change by 0.46 Å, lies 0.37 eV a cell lower in r²SCAN+rVV10. No barrier towards the lower film was calculated, so this one may only rest on a shoulder on the way there.", "With the dopants in the middle, the bonds of a face's layer change by 0.47 Å, though the film passes our mark, so the values that count from it include that rearrangement.", "The undoped film may have such a lower form too, whether or not its own record has found one, so this doesn't show that the dopants cause it."]}, "run_times": ["a crystal's r²SCAN+rVV10 relaxation in VASP, with steps from PET-MAD, 2 runs (12 atoms): 274 to 1,361 s each on 16 vCPUs (AMD EPYC).", "a search of the faces with the learned potential PET-MAD, 4 runs (36 to 78 atoms): 276 to 700 s each on 16 vCPUs (AMD EPYC, Intel Xeon).", "a film's r²SCAN+rVV10 relaxation in VASP, with steps from PET-MAD, 20 runs (77 to 78 atoms): 712 to 2,507 s each on 16 vCPUs (AMD EPYC, Intel Xeon).", "a search of the dopants' sites with the learned potential PET-MAD, 16 runs (77 atoms): 317 to 1,745 s each on 32 vCPUs (AMD EPYC, Intel Xeon).", "a search of the dopants' sites with the learned potential PET-MAD, 10 runs (77 atoms): 34 to 215 s each on 8 vCPUs (AMD EPYC, Intel Xeon).", "a film's single points in VASP, in r²SCAN+rVV10, r²SCAN, PBEsol and the LDA, with Bader's charges by critic2, 4 runs (77 to 78 atoms): 1,740 to 3,666 s each on 16 vCPUs (AMD EPYC, Intel Xeon).", "a film's one-shot HSE06 single point in VASP, after one in r²SCAN+rVV10, 4 runs (77 to 78 atoms): 727 to 845 s each on 32 vCPUs (AMD EPYC, Intel Xeon).", "a crystal's single points in VASP, in r²SCAN+rVV10, r²SCAN, PBEsol and the LDA, with Bader's charges by critic2, 2 runs (2 to 24 atoms): 56 to 511 s each on 8 vCPUs (AMD EPYC).", "a crystal's one-shot HSE06 single point in VASP, after one in r²SCAN+rVV10 (24 atoms): 177 s on 16 vCPUs (AMD EPYC).", "a crystal's r²SCAN+rVV10 relaxation in VASP, with steps from PET-MAD (2 atoms): 96 s on 8 vCPUs (AMD EPYC).", "a crystal's one-shot HSE06 single point in VASP, after one in r²SCAN+rVV10, 2 runs (2 to 12 atoms): 34 to 197 s each on 8 vCPUs (AMD EPYC).", "a crystal's single points in VASP, in r²SCAN+rVV10, r²SCAN, PBEsol and the LDA, with Bader's charges by critic2 (12 atoms): 179 s on 16 vCPUs (AMD EPYC)."]}